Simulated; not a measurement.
{"material": "amorphous SiO₂/largely crystalline HfO₂ with an oxide layer of 75% Rb and 25% Nb", "family": "dipole layers between amorphous silica and largely crystalline hafnia", "design": {"dopant": "Nb", "codopant": "Rb", "share": 75}, "added_cations_1e14_per_cm2": {"Nb": 1.81, "Rb": 5.44}, "method": "Learned potentials made this structure. NEP89 quenched the two films, and PET-MAD relaxed them, and then, with every mass set to 25 u, melted the middle of the stack at 5000 K, held it at 3200 K for 4.5 ps, cooled it to 1400 K in 9 ps and then to 100 K, and relaxed it. r²SCAN at 500 eV (PAW, Γ point, dipole correction) then relaxed it for up to 12 steps, towards 0.12 eV/Å. Atoms tagged 0 stayed where the potentials put them, and those tagged 2 moved as one body. The undoped stacks' and crystalline oxides' values were calculated beforehand in the DFT code, with the same PAW files. A threshold shift is the vacuum step of a blank, which is the same stack with a layer of HfO₂, less this stack's.", "check_against_measurements": "This method missed its check: for six elements, differences between mean shifts were 0.32 V off, where 0.25 was allowed and predicting no change gives 0.44. That supports a large change's direction, and not its size. The other quantities are unchecked. No measured shift was compared for Nb. No measured shift was compared for Rb.", "limits": "There is no silicon channel, gate metal or fixed charge, and the layer was put at the interface by hand. The potentials have no explicit long-range electrostatics. PET-MAD's energies favour large dipoles more than r²SCAN's do, so it probably exaggerates differences between layers. The slab's free faces can set its gap. The melt's height is fixed by an assumed volume for each oxide, which the added thickness mostly repeats.", "note": "This is one small glass. Its step scatters from glass to glass by 0.6 to 1.2 V, depending on the layer, so only the mean of many is a prediction. A state's shares are as the DFT code divides it among the atoms, and another division would give other shares.", "zero_of_the_shifts": "The blank only adds HfO₂ to HfO₂, which should shift nothing, yet its vacuum step lies 0.26 ± 0.05 V from that of the stack with no layer, for an unknown cause. So the zero of these shifts is unsure by about that much, and those from the blank were mostly more negative than the measured ones.", "threshold_shift_of_all_cells_V": {"mean": -1.664, "standard_error": 0.115, "cells": 126, "mean_from_the_stack_with_no_layer": -1.396}, "r2SCAN": {"vacuum_step_hafnia_less_silica_eV": -1.654, "slab_gap_eV": 2.726, "highest_filled_state_shares": {"Si": 0.04, "O": 0.94, "Hf": 0.0, "Rb": 0.02, "Nb": 0.0}, "lowest_empty_state_shares": {"Si": 0.01, "O": 0.32, "Hf": 0.05, "Rb": 0.0, "Nb": 0.62}, "threshold_shift_V": -0.321, "largest_force_left_eV_per_angstrom": 0.089, "dopants": {"Nb": {"effective_coordination_number": 4.4, "oxygen_bond_angstrom": 1.906, "share_of_its_oxygens_on_Si": 0.25, "share_of_its_oxygens_on_Hf": 0.5}, "Rb": {"effective_coordination_number": 6.47, "oxygen_bond_angstrom": 2.982, "share_of_its_oxygens_on_Si": 0.74, "share_of_its_oxygens_on_Hf": 0.26}}, "Si_O_Si_bridges": 43, "oxygens_on_one_Si": 11, "O_O_bonds": 0}, "structure_from_the_learned_potentials": {"cell_angstrom": [10.5, 10.5, 30.0], "elements": "Si Si O O O Si O Si Si O O Si O O Si O O O O O O Si O O Si Si Si Si O O O Si O O O O Si O Si O O O O O Si O O O Si O O Si O Si O O Si O O O Si O Si O O O O O Si O Si O O O O Hf O Hf O Hf O O Hf O Hf Hf O O Hf O O O Hf O Hf O Hf O O O Hf O Hf O Hf Hf O Hf O O O O O O O O O O O O Hf O O O O Hf Hf O O Hf O O O Hf Hf Hf O Hf O O Hf O O O Rb Nb Rb O O Rb O O Nb O Rb Rb O Rb O O", "tags": "0110110001000111101101101011110110011101111111001001001110100000110001002121111122221222211212122111112211122121112121212212121212222122211122111111111111111111", "positions_angstrom": [[5.265, 9.789, 6.498], [7.555, 5.766, 9.598], [1.26, 6.36, 13.806], [4.364, 3.748, 6.903], [8.768, 5.437, 10.591], [3.124, 4.572, 11.108], [2.082, 4.79, 7.554], [4.171, 7.804, 8.512], [0.012, 1.104, 7.225], [2.798, 0.826, 10.37], [4.382, 6.175, 8.231], [0.307, 8.926, 6.234], [2.952, 1.602, 7.708], [6.94, 1.293, 13.242], [10.036, 8.048, 11.309], [9.42, 4.361, 16.931], [9.547, 5.126, 14.404], [5.263, 8.869, 7.876], [0.023, 4.744, 12.074], [0.364, 6.959, 10.474], [6.665, 4.502, 9.024], [4.973, 7.053, 11.255], [1.73, 2.891, 9.417], [0.81, 10.486, 6.337], [0.763, 10.108, 13.37], [8.231, 9.89, 6.47], [1.303, 7.405, 15.058], [10.322, 5.875, 13.177], [4.527, 1.243, 12.31], [2.038, 0.604, 12.862], [0.596, 0.721, 8.723], [9.447, 5.65, 15.968], [0.088, 6.871, 16.05], [3.448, 6.298, 5.862], [4.139, 8.991, 5.572], [9.496, 7.2, 12.65], [2.989, 1.49, 11.866], [5.335, 3.351, 13.848], [2.056, 1.378, 9.041], [1.351, 8.903, 14.41], [9.02, 8.518, 10.098], [10.319, 0.488, 14.251], [6.371, 6.571, 10.441], [0.3, 4.863, 19.078], [0.073, 5.302, 10.463], [5.416, 7.968, 12.447], [1.498, 8.148, 5.442], [10.365, 4.466, 9.03], [2.066, 8.311, 19.954], [6.758, 9.815, 5.812], [2.825, 8.132, 7.653], [5.633, 3.576, 9.855], [8.307, 6.558, 8.323], [2.994, 7.885, 6.045], [4.158, 7.946, 10.105], [2.812, 3.144, 11.989], [5.817, 2.226, 12.704], [8.932, 0.849, 6.862], [1.798, 5.138, 10.491], [9.318, 9.075, 5.544], [3.603, 5.219, 7.123], [0.397, 2.699, 7.115], [4.455, 2.186, 7.51], [5.073, 0.924, 6.673], [6.154, 3.107, 11.328], [4.148, 4.16, 9.936], [5.297, 2.321, 8.909], [10.45, 8.149, 7.652], [1.056, 3.74, 8.223], [4.048, 5.768, 11.81], [9.045, 8.014, 8.481], [8.076, 9.159, 7.903], [2.104, 5.739, 24.498], [9.063, 7.234, 20.659], [9.099, 5.739, 24.494], [9.081, 8.816, 19.281], [3.444, 7.939, 19.162], [3.908, 6.032, 20.372], [5.021, 5.456, 18.5], [7.4, 0.909, 20.406], [9.092, 2.929, 24.554], [2.098, 0.488, 24.504], [0.35, 1.78, 24.132], [0.354, 0.527, 22.548], [6.598, 6.288, 17.304], [9.106, 9.618, 23.034], [9.104, 0.49, 24.506], [0.349, 3.253, 22.746], [3.851, 7.028, 24.13], [7.452, 7.505, 18.752], [4.267, 10.432, 18.741], [5.601, 8.178, 24.557], [7.322, 6.12, 20.469], [5.597, 0.488, 24.49], [0.275, 0.863, 20.292], [7.359, 0.521, 22.548], [2.102, 4.366, 23.027], [9.003, 4.684, 20.85], [2.136, 7.097, 21.048], [7.494, 2.327, 18.803], [5.781, 3.444, 19.011], [3.833, 2.785, 18.962], [9.096, 4.364, 23.028], [7.337, 5.775, 22.548], [0.285, 6.142, 20.54], [3.961, 0.98, 20.368], [5.689, 2.026, 20.555], [5.594, 4.368, 23.031], [2.104, 2.93, 24.555], [9.092, 9.931, 20.922], [2.101, 8.181, 24.556], [9.164, 2.011, 20.594], [2.041, 9.764, 20.686], [0.372, 2.368, 18.702], [7.356, 8.499, 22.745], [5.167, 5.589, 15.928], [5.596, 5.736, 24.509], [5.578, 9.977, 20.914], [3.839, 0.519, 22.543], [2.196, 4.578, 20.934], [5.602, 9.61, 23.027], [5.594, 2.929, 24.555], [5.567, 7.272, 20.514], [3.852, 8.495, 22.737], [7.339, 9.99, 18.942], [3.846, 1.779, 24.124], [1.967, 3.531, 19.252], [3.848, 3.243, 22.729], [5.597, 4.686, 20.829], [7.35, 7.028, 24.132], [0.354, 8.499, 22.735], [0.356, 5.776, 22.543], [7.344, 3.249, 22.736], [9.178, 3.575, 19.016], [0.354, 7.032, 24.126], [2.103, 9.616, 23.029], [3.855, 5.772, 22.546], [5.501, 8.87, 19.11], [2.07, 1.838, 20.523], [5.248, 7.788, 17.297], [7.347, 1.782, 24.126], [9.106, 8.178, 24.558], [2.686, 5.486, 18.623], [7.44, 4.914, 18.778], [8.195, 1.52, 15.622], [3.628, 6.093, 17.051], [0.986, 2.975, 14.32], [3.552, 1.909, 15.519], [2.626, 7.372, 16.014], [6.898, 5.715, 13.327], [5.745, 3.124, 16.931], [2.951, 4.517, 16.206], [4.508, 3.393, 15.587], [8.035, 6.448, 16.0], [4.766, 9.614, 14.378], [1.892, 0.041, 16.84], [10.31, 10.264, 18.686], [6.579, 10.058, 10.683], [0.251, 9.343, 11.988], [0.626, 7.874, 19.276]]}, "structure_after_r2SCAN": {"cell_angstrom": [10.5, 10.5, 30.0], "elements": "Si Si O O O Si O Si Si O O Si O O Si O O O O O O Si O O Si Si Si Si O O O Si O O O O Si O Si O O O O O Si O O O Si O O Si O Si O O Si O O O Si O Si O O O O O Si O Si O O O O Hf O Hf O Hf O O Hf O Hf Hf O O Hf O O O Hf O Hf O Hf O O O Hf O Hf O Hf Hf O Hf O O O O O O O O O O O O Hf O O O O Hf Hf O O Hf O O O Hf Hf Hf O Hf O O Hf O O O Rb Nb Rb O O Rb O O Nb O Rb Rb O Rb O O", "tags": "0110110001000111101101101011110110011101111111001001001110100000110001002121111122221222211212122111112211122121112121212212121212222122211122111111111111111111", "positions_angstrom": [[5.265, 9.789, 6.498], [7.556, 5.772, 9.591], [1.379, 6.585, 13.673], [4.364, 3.748, 6.903], [8.784, 5.475, 10.581], [3.13, 4.647, 11.068], [2.082, 4.79, 7.554], [4.171, 7.804, 8.512], [0.012, 1.104, 7.225], [2.828, 0.873, 10.368], [4.382, 6.175, 8.231], [0.307, 8.926, 6.234], [2.952, 1.602, 7.708], [6.873, 1.374, 13.35], [10.084, 8.158, 11.226], [9.471, 4.693, 16.815], [9.681, 5.336, 14.334], [5.263, 8.869, 7.876], [0.104, 4.871, 12.036], [0.38, 7.031, 10.4], [6.665, 4.502, 9.024], [4.988, 7.095, 11.241], [1.726, 2.892, 9.417], [0.81, 10.486, 6.337], [0.7, 10.305, 13.212], [8.231, 9.89, 6.47], [1.39, 7.662, 14.897], [10.441, 6.05, 13.089], [4.523, 1.378, 12.294], [2.029, 0.76, 12.829], [0.596, 0.721, 8.723], [9.556, 5.959, 15.843], [0.26, 7.098, 15.952], [3.448, 6.298, 5.862], [4.139, 8.991, 5.572], [9.574, 7.349, 12.588], [2.993, 1.608, 11.832], [5.374, 3.572, 13.712], [2.056, 1.378, 9.041], [1.26, 9.147, 14.286], [9.006, 8.56, 10.07], [10.185, 0.7, 13.984], [6.373, 6.586, 10.423], [0.405, 5.394, 18.863], [0.098, 5.367, 10.411], [5.45, 8.011, 12.423], [1.498, 8.148, 5.442], [10.365, 4.466, 9.03], [2.178, 8.855, 19.744], [6.758, 9.815, 5.812], [2.825, 8.132, 7.653], [5.65, 3.572, 9.846], [8.307, 6.558, 8.323], [2.994, 7.885, 6.045], [4.156, 7.973, 10.1], [2.786, 3.249, 11.963], [5.829, 2.326, 12.694], [8.932, 0.849, 6.862], [1.831, 5.21, 10.395], [9.318, 9.075, 5.544], [3.603, 5.219, 7.123], [0.397, 2.699, 7.115], [4.455, 2.186, 7.51], [5.073, 0.924, 6.673], [6.241, 3.098, 11.285], [4.175, 4.169, 9.949], [5.297, 2.321, 8.909], [10.45, 8.149, 7.652], [1.056, 3.74, 8.223], [4.043, 5.83, 11.789], [9.045, 8.014, 8.481], [8.076, 9.159, 7.903], [2.207, 6.312, 24.266], [9.178, 7.786, 20.42], [9.203, 6.312, 24.263], [9.18, 9.357, 19.05], [3.562, 8.502, 18.971], [4.021, 6.586, 20.146], [5.134, 5.967, 18.279], [7.502, 1.441, 20.182], [9.196, 3.503, 24.322], [2.202, 1.062, 24.272], [0.454, 2.354, 23.9], [0.458, 1.1, 22.317], [6.717, 6.79, 17.088], [9.21, 10.191, 22.803], [9.208, 1.063, 24.274], [0.453, 3.826, 22.514], [3.955, 7.602, 23.898], [7.561, 8.036, 18.509], [4.388, 10.98, 18.501], [5.704, 8.752, 24.326], [7.437, 6.67, 20.24], [5.7, 1.062, 24.259], [0.385, 1.399, 20.055], [7.463, 1.095, 22.316], [2.206, 4.94, 22.795], [9.11, 5.246, 20.637], [2.244, 7.653, 20.842], [7.599, 2.848, 18.62], [5.887, 3.96, 18.812], [3.938, 3.318, 18.777], [9.2, 4.937, 22.797], [7.441, 6.348, 22.316], [0.403, 6.69, 20.304], [4.066, 1.526, 20.134], [5.793, 2.565, 20.356], [5.698, 4.942, 22.799], [2.207, 3.504, 24.323], [9.196, 10.473, 20.687], [2.205, 8.754, 24.324], [9.271, 2.537, 20.398], [2.139, 10.317, 20.458], [0.482, 2.888, 18.517], [7.459, 9.072, 22.514], [5.319, 5.961, 15.743], [5.7, 6.31, 24.277], [5.679, 10.518, 20.673], [3.943, 1.093, 22.311], [2.301, 5.14, 20.707], [5.706, 10.184, 22.795], [5.698, 3.502, 24.323], [5.685, 7.819, 20.275], [3.956, 9.069, 22.506], [7.441, 10.528, 18.701], [3.95, 2.353, 23.892], [2.072, 4.058, 19.046], [3.952, 3.816, 22.498], [5.698, 5.242, 20.613], [7.454, 7.602, 23.9], [0.458, 9.072, 22.504], [0.459, 6.35, 22.311], [7.448, 3.822, 22.504], [9.281, 4.085, 18.838], [0.458, 7.606, 23.894], [2.207, 10.19, 22.797], [3.959, 6.346, 22.314], [5.604, 9.403, 18.862], [2.174, 2.387, 20.325], [5.352, 8.274, 17.051], [7.45, 2.356, 23.894], [9.21, 8.752, 24.326], [2.802, 6.012, 18.407], [7.535, 5.438, 18.57], [8.231, 1.625, 15.654], [3.761, 6.489, 16.803], [0.963, 3.107, 14.268], [3.589, 2.258, 15.452], [2.77, 7.77, 15.758], [7.072, 5.834, 13.197], [5.819, 3.498, 16.774], [3.05, 4.918, 16.01], [4.566, 3.724, 15.444], [8.195, 6.838, 15.815], [4.878, 9.754, 14.278], [2.102, 0.238, 16.647], [10.408, 10.792, 18.44], [6.608, 10.135, 10.645], [0.298, 9.487, 11.828], [0.75, 8.42, 19.051]]}, "run_times": ["melt and quench of 2 cells with the learned potential PET-MAD, 64 runs (160 atoms): 2,134 to 6,205 s each on 4 vCPUs (AMD EPYC, Intel Xeon).", "r²SCAN relaxation, 126 runs (160 atoms): 122 to 906 s each on 16 vCPUs (AMD EPYC, Intel Xeon).", "HSE06 single point, 4 runs (160 atoms): 405 to 897 s each on 16 vCPUs (AMD EPYC, Intel Xeon)."]}